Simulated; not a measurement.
{"formula": "HoAuSn", "space_group": "F-43m", "property": "Seebeck coefficient against doping and temperature", "of": {"carriers": "holes"}, "method": {"name": "Boltzmann equation at a constant relaxation time, on r²SCAN's bands with spin–orbit coupling", "program": "VASP 6.6.1 and BoltzTraP2 26.3.1", "known_error": "In our tests on six undoped semimetals at 300 K, it had the wrong sign in four, and missed the measured coefficients by 9 to 177 μV/K. In later tests with our DFT code on ScAs and WSi₂, whose bands overlap by over 1 eV, it had the right signs, and missed their small coefficients by up to 7 μV/K. In our tests on 18 doped crystals with gaps under 1 eV in r²SCAN, it missed 76 measured coefficients by 24 μV/K in the median, and nine in ten by under 100."}, "notes": ["The bands are VASP's, with its own PAW files, since our DFT code can't give spin–orbit coupling with the PAW files that we made to hold 4f in the core. So their gap without the coupling can differ from the ground state's.", "BoltzTraP2 interpolated the bands from 172 k-points that symmetry leaves distinct, and misses further points near the edges by about 1 meV.", "Each mass is that of one parabolic band with as many holes and the same conductivity or Seebeck coefficient. Those are of the holes alone, and count the undoped crystal's own among them.", "While one sign of carrier conducts, the coefficient depends on how the relaxation time changes with energy, and not on its length. The second set of values has scattering in proportion to the density of states, which in doped crystals missed measurements by more, nearly always falling short, and sometimes had the wrong sign. Among undoped semimetals it had the measured sign in CoSi, NbP, NbAs, TaAs and ScAs, but on r²SCAN's bands not in Fe₂VAl.", "Doping only moves the Fermi level in the static crystal's bands, which is crude at 10²¹ per cm³. Phonon drag and polarons are left out, and whether the crystal can be so doped or so heated isn't calculated.", "The remaining notes are on the crystal's structure and ground state.", "Ho is calculated as trivalent, with its 4f electrons held in the core, so their moment and levels are left out. Its PAW file is pslibrary's, regenerated with an added f projector that was set by agreement with VASP.", "In an intermetallic compound, boride, carbide or silicide of a transition metal, the gap in r²SCAN can be too wide as well as too narrow.", "With spin–orbit coupling a gap in r²SCAN is usually too narrow, so it needn't be nearer the real one than the gap without.", "The ground state's values with spin–orbit coupling are our DFT code's without it, plus the changes that VASP finds in r²SCAN, since our DFT code can't add it with our PAW files that hold 4f electrons in the core."], "caution": "Some of these results are doubtful; see the notes after them.", "structure": {"cell": {"a": 6.657}, "sites": [["Ho", "4a", 0, 0, 0], ["Au", "4c", 0.25, 0.25, 0.25], ["Sn", "4b", 0.5, 0.5, 0.5]], "relaxed_in": "r²SCAN", "starting_structure": "a measured one from the Crystallography Open Database"}, "values": {"net_doping_per_cm3": [1e+18, 1e+19, 1e+20, 1e+21], "seebeck_coefficient_microvolt_per_K": {"300 K": [-37, -23, 64, 23], "600 K": [-40, -32, 45, 47], "900 K": [-44, -38, 15, 70]}, "seebeck_coefficient_with_scattering_by_density_of_states_microvolt_per_K": {"300 K": [39, 45, 45, 3], "600 K": [28, 32, 50, 9], "900 K": [18, 20, 36, 16]}, "conductivity_over_relaxation_time_1e18_per_ohm_m_s": {"300 K": [5.1, 5.0, 7.6, 48], "600 K": [9.6, 9.5, 10, 48], "900 K": [15, 15, 15, 47]}, "undoped_seebeck_coefficient_microvolt_per_K": {"300 K": -39, "600 K": -41, "900 K": -44}, "undoped_seebeck_coefficient_with_scattering_by_density_of_states_microvolt_per_K": {"300 K": 38, "600 K": 28, "900 K": 17}, "undoped_conductivity_over_relaxation_time_1e18_per_ohm_m_s": {"300 K": 5.1, "600 K": 9.6, "900 K": 15}, "undoped_carriers_of_each_sign_per_cm3": {"300 K": 3.4e+19, "600 K": 6.8e+19, "900 K": 1.1e+20}, "fermi_level_below_the_valence_band_top_eV": {"300 K": [0.05, 0.06, 0.13, 0.48], "600 K": [0.07, 0.07, 0.13, 0.47], "900 K": [0.08, 0.09, 0.13, 0.46]}, "conductivity_mass_in_electron_masses": {"300 K": [0.37, 0.37, 0.39, 0.58], "600 K": [0.4, 0.4, 0.42, 0.59], "900 K": [0.44, 0.44, 0.45, 0.6]}, "seebeck_mass_in_electron_masses": {"300 K": [0.58, 0.58, 0.59, 0.76], "600 K": [0.6, 0.6, 0.61, 0.79], "900 K": [0.63, 0.63, 0.64, 0.81]}, "highest_power_factor_over_relaxation_time_1e10_W_per_m_K2_s": {"300 K": 3.7, "600 K": 11, "900 K": 23}, "doping_at_that_power_factor_per_cm3": {"300 K": 2e+20, "600 K": 4e+20, "900 K": 1e+21}, "seebeck_coefficient_at_that_power_factor_microvolt_per_K": {"300 K": 59, "600 K": 65, "900 K": 70}, "overlap_of_these_bands_eV": 0.05}, "ground_state": {"method": "r²SCAN", "program": "our DFT code", "energy_above_hull_meV_per_atom": 0, "magnetic_order_without_4f_moments": "none"}, "notes_on_the_results": {"notes": ["The undoped crystal's own electrons and holes change the coefficient by 10 μV/K or more up to 10²⁰ per cm³ at 300 K, up to 10²⁰ at 600 K and up to 10²⁰ at 900 K, and the second set's often at heavier doping and lower temperature too. Those values, of which some even have their sign reversed, hang on the overlap, and on giving electrons and holes the same relaxation time. r²SCAN can close a real gap. In our DFT code and without spin–orbit coupling, HSE06 gives these bands a gap of 0.21 eV.", "The bands have an overlap of 0.05 eV, against a gap of 0.11 eV without spin–orbit coupling. A narrow gap or an overlap can change much with the method, and these results with it. The 4f electrons of Ho are held in the core. That leaves out their moments, which would scatter the carriers, and their levels, which may lie in the gap and trap them.", "Within 0.3 eV of their top, the valence bands have maxima at Γ (one valley, shared by 2 bands).", "The undoped values hang on the overlap, and the coefficient above all on the assumption that electrons and holes have the same relaxation time. At 300, 600 and 900 K the two sets disagree even in its sign, so the bands alone don't settle it.", "The highest power factor is sought among the dopings of 10¹⁷ to 10²¹ per cm³ that give the coefficient the carriers' own sign, and leave the Fermi level within 0.5 eV of the overlap. At 900 K it is still rising at one of those limits. At 300, 600 and 900 K its coefficient is under 100 μV/K in size, so the carriers' own conduction of heat would leave a poor thermoelectric."]}, "run_times": {"this_property": ["VASP, r²SCAN single point, 2 runs (3 atoms): 23 s (4×4×4 k-mesh, light settings) and 40 s (7×7×7 k-mesh) on 4 vCPUs (AMD EPYC).", "VASP, r²SCAN single point with band energies (3 atoms, 7×7×7 k-mesh, bands at 78 k-points): 62 s on 4 vCPUs (Intel Xeon).", "VASP, r²SCAN+SOC single point with band energies, 4 runs (3 atoms, 6×6×6 k-mesh): from 4.7 min (bands at 29 k-points) to 11 min (bands at 86 k-points) on 4 vCPUs, summing to 31 min.", "BoltzTraP2, band interpolation and Boltzmann transport (3 atoms, 8 bands, 172 irreducible k-points): 17 s on 4 vCPUs (AMD EPYC).", "BoltzTraP2, band interpolation and search for valleys (3 atoms, 8 bands, 172 irreducible k-points): 20 s on 4 vCPUs (AMD EPYC).", "Together these used 2.2 vCPU-hours."]}}